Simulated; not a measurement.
{"formula": "LaSc", "space_group": "P4/mmm", "property": "optical response and colour of a metal", "method": {"name": "r²SCAN", "program": "dft", "known_error": "In our tests on 21 metals, its reflectance near 633 nm missed the measured one by 4 percentage points in the median, but by 19 to 28 in copper, TiN and AuAl₂, and in an earlier test by 38 in VN."}, "notes": ["The spectrum is that of independent particles, without local fields or spin–orbit coupling. The free electrons' damping isn't calculated, but taken as 0.1 eV. The transitions between bands are smeared by 0.1 eV, and their lifetimes, which would smooth peaks and dips, are left out.", "A reflectance is a flat surface's at normal incidence, and the colour is that of its mirror reflection in daylight. They and ε are means over polarisations. The film is free-standing and has that mean ε, and the sunlight is AM1.5G. The sphere is far smaller than the wavelength, and a value for a range is a mean over photon energy. The dip is the lowest clear local minimum from 390 to 750 nm, and its place is only rough.", "r²SCAN misplaces the f levels of La, so the transitions from or to them are unreliable.", "The lowest plasmon is taken as the first energy at which ε₁ rises through zero with an ε₂ under 2, or under 5 if that zero is sharp. The strongest peak of energy loss can lie far higher. Over 8 eV ε₁ often grazes zero, so the plasmon can be many eV wide, and another zero could have counted. Its energy hasn't been tested against measurement."], "structure": {"cell": {"a": 3.814, "c": 4.236}, "sites": [["La", "1a", 0, 0, 0], ["Sc", "1d", 0.5, 0.5, 0.5]], "relaxed_in": "r²SCAN", "starting_structure": "a calculated one from the Alexandria database"}, "values": {"unscreened_plasma_energy_of_free_electrons_eV": 4.33, "least_unscreened_plasma_energy_over_polarisations_eV": 3.98, "polarisation_of_plasmon_and_onset": "across c", "lowest_plasmon_eV": 11.24, "interband_onset_eV": null, "reflectance_percent": {"450 nm": 54, "550 nm": 58, "633 nm": 62, "650 nm": 62}, "permittivity_at_633_nm": {"ε1": -7.7, "ε2": 20}, "dip_in_reflectance": {"wavelength_nm": 480, "reflectance_percent": 53}, "interband_ε2": {"0.5 eV": 48, "0.75 eV": 44, "1 eV": 39, "1.25 eV": 33, "1.5 eV": 25, "2 eV": 19, "3 eV": 16, "5 eV": 4.1}, "plasmonic_quality_−ε1/ε2_at_633_nm": 0.38, "colour_CIELAB": {"L*": 81, "a*": 3, "b*": 3, "C*": 4}, "sunlight_absorbed_by_an_opaque_piece_percent": 37, "daylight_through_a_10_nm_film_percent": 26, "width_of_hyperbolic_range_eV": 0.0, "absorption_of_a_small_sphere_in_water_um2_per_um3": {"400 to 700 nm": 16, "700 to 1350 nm": 4.9}, "mean_interband_ε2_from_800_to_2500_nm": 37}, "ground_state": {"method": "r²SCAN", "program": "dft", "energy_above_hull_meV_per_atom": 70, "magnetic_order": "none"}, "notes_on_the_results": {"notes": ["The free electrons' plasma energy is 4.33 eV (4.5 across c and 4.0 along c). The plasmon is given for light polarised across c, where the crystal conducts best. With the transitions between bands, the lowest plasmon lies at 11.24 eV, where that polarisation's ε₁ rises through zero and ε₂, with the free electrons' part, is 0.44.", "Up to 8 eV, the mean ε₂ of the transitions between bands has local peaks of 49 at 0.5 eV and 2.3 at 7.2 eV. For light polarised across c, the ε₂ of the transitions between bands is already over 1 at 0.3 eV, the lowest energy that is looked at, so no onset is given. A clear window, in which it stays under 1 just above the plasmon, is looked for only where the plasmon lies under 5 eV.", "At 633 nm, depending on the polarisation, it reflects 60% across c and 65% along c, a contrast of 5 points.", "The absorption of a small sphere of it in water has no strong, clear peak between 0.5 and 5 eV, but rises to 126 μm² per μm³ by 5 eV. The sphere's plasmon needs ε₁ near −3.5 and a small ε₂."]}, "run_times": {"this_property": ["r²SCAN single point with independent-particle optics (2 atoms, 896 k-points, 448-point k-mesh for the optics, 47 bands, k·p interpolation between the k-points): 10 s on 4 vCPUs (AMD EPYC)."]}}